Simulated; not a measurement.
{"material": "Nb₃In on Si(110)", "family": "metallic compounds on silicon and germanium", "design": {"semiconductor": "Si", "face": "(110)", "contact": "Nb3In"}, "name": "Nb₃In on Si(110)", "semiconductor": "Si", "semiconductor_face": "(110)", "contact": "Nb3In", "contact_structure": "relaxed from COD 1538629", "contact_space_group": "Pm-3n", "spin": "none, so any magnetic order is left out", "terminating_element": null, "segregated_element": null, "method": "Periodic cells of alternating semiconductor and contact, each with two interfaces and its own orientation of the contact, which takes the strain. The learned potential PET-MAD chose each cell's endings and arrangement. Our DFT code then relaxed all but the semiconductor's middle in r²SCAN (PAW, 480 eV). A barrier joins r²SCAN's Fermi level to the bulk's HSE06 band edges through the electrostatic potential in that middle, with spin–orbit coupling in the valence edge. It and the interface energy are means of the cell's two interfaces. The interface energy is against the bulk semiconductor and the strained contact, whose strain energy is the learned potential's, at the chemical potentials given, which are in the middle of any range that is left free, and against the pure element for any added atoms. That with no reservoir has each cell at the potentials that favour it least, of those that the two crystals allow. A relaxation has settled once its forces are under 0.12 eV/Å and the next step promises under 0.03 eV, or once they are under 0.35 eV/Å and two steps have gained under 0.03 eV.", "check_against_measurements": {"summary": "This method failed its comparison with measurements on such contacts. Against published barriers of 12 compound contacts on Si and Ge, half of them sputtered nitrides and most with one reading, it was 0.30 eV off (root mean square). The difference between two contacts was 0.36 eV off, which is worse than the 0.26 eV of predicting none, and had the right sign in only 7 of 18 pairs that differ by 0.2 eV or more. Three of the nitrides, including the worst miss, had an amorphous layer at the interface, which the calculation lacks, but it fails without them too. SiGe and interface energies are unchecked. So these values are this method's, and aren't known to be a real contact's.", "properties": {}}, "notes": ["every interface is clean and at 0 K; the search lets the outer 3 to 4 Å of each crystal mix, which for a reactive metal can take up most or all of the contact, as that may be only 11 Å thick", "the search is short and can miss the lowest arrangement, and the barriers have no image lowering or band bending", "the k-mesh is shifted to leave out the zone's centre, so states at a band's very edge aren't sampled; a negative barrier means that the Fermi level lies in the band, and its size is rough", "VASP supplied the band edges' small steps from the k-mesh to the true extrema, and the spin–orbit shift"], "caution": "Some of these results are doubtful; see the notes after them.", "electron_barrier_eV": 0.45, "hole_barrier_eV": 0.67, "hse06_band_gap_eV": 1.12, "interface_energy_J_per_m2": -0.03, "interface_energy_with_no_reservoir_J_per_m2": 0.01, "values_are": "means over the cells", "cells_without_a_result": 0, "barrier_standard_error_eV": 0.08, "barrier_standard_error_is": "from the 0.14 eV by which such a contact's cells usually scatter", "chemical_potentials_against_the_elements_eV": {"Si": 0.0, "Nb": -0.03, "In": -0.1}, "cells": [{"contact_face": "(110)", "contact_strains_percent": [2.5, 2.5], "area_angstrom2": 41.8, "formula": "In6Nb27Si51", "electron_barrier_eV": 0.39, "hole_barrier_eV": 0.73, "interface_energy_J_per_m2": -0.22, "rough_electron_barriers_at_the_semiconductors_upper_and_lower_faces_from_the_field_in_its_middle_eV": [0.58, 0.21], "depth_of_the_deepest_atom_whose_bonding_differs_from_the_bulks_angstrom": 3.9, "k_mesh": [6, 4, 1], "largest_force_eV_per_angstrom": 0.112, "relaxation_settled": true, "thickest_mixed_layer_angstrom": 2.6, "contact_atoms": 33, "contact_atoms_over_3.6_angstrom_from_the_semiconductors": 18, "structure_from_the_learned_potential": {"lattice_angstrom": [[0.0, 5.44, 0.0], [-7.693, 0.0, 0.0], [-0.803, -3.309, 37.576]], "species": ["In", "In", "Nb", "Nb", "Nb", "Nb", "Nb", "Nb", "Si", "Si", "Si", "Si", "Si", "Nb", "Nb", "Si", "Si", "Si", "Si", "Si", "Si", "Si", "Si", "Si", "Si", "Si", "Si", "Si", "Si", "Si", "Si", "Si", "Si", "Si", "Si", "Si", "Si", "Si", "Si", "Si", "Si", "Si", "Si", "Si", "Si", "Si", "Si", "Si", "Si", "Si", "Si", "Si", "Si", "Si", "Si", "Si", "Nb", "Si", "Si", "Si", "Si", "Si", "Nb", "Nb", "Nb", "Nb", "Nb", "Nb", "In", "In", "Nb", "Nb", "Nb", "Nb", "Nb", "Nb", "In", "In", "Nb", "Nb", "Nb", "Nb", "Nb", "Nb"], "cartesian_positions_angstrom": [[-5.082, 4.402, -15.526], [-1.2, 1.61, -15.467], [-2.22, 4.346, -14.728], [-4.023, 1.686, -14.737], [-7.02, 3.046, -13.739], [-6.964, 0.311, -13.589], [-4.135, 4.312, -12.704], [-2.136, 1.705, -12.392], [-1.324, 4.379, -12.369], [-4.915, 1.624, -12.408], [-6.476, 4.202, -11.412], [-7.164, 1.851, -11.356], [-3.834, 0.351, -10.605], [-2.02, 4.148, -9.839], [-4.546, 2.83, -10.129], [-1.696, 1.411, -9.812], [-7.404, 5.375, -9.579], [-5.366, 0.724, -8.774], [-3.891, 4.398, -7.897], [-1.915, 2.62, -7.734], [-0.027, 3.993, -7.651], [-5.691, 2.807, -7.643], [-5.741, 1.368, -5.768], [-1.946, 1.344, -5.776], [-3.844, -0.021, -5.766], [-0.002, 0.005, -5.788], [-3.846, 4.08, -3.846], [0.0, 4.08, -3.846], [-1.923, 2.72, -3.846], [-5.77, 2.72, -3.846], [-1.923, 1.36, -1.923], [-5.77, 1.36, -1.923], [0.0, 0.0, -1.923], [-3.846, 0.0, -1.923], [0.0, 4.08, 0.0], [-3.846, 4.08, 0.0], [-5.77, 2.72, 0.0], [-1.923, 2.72, 0.0], [-5.77, 1.36, 1.923], [-1.923, 1.36, 1.923], [-3.846, 0.0, 1.923], [0.0, 0.0, 1.923], [-3.846, 4.08, 3.846], [0.0, 4.08, 3.846], [-1.923, 2.72, 3.846], [-5.77, 2.72, 3.846], [-1.966, 1.326, 5.728], [-5.755, 1.378, 5.755], [0.0, 0.04, 5.757], [-3.879, -0.062, 5.864], [-1.901, 2.715, 7.591], [-5.664, 2.679, 7.714], [-7.32, 4.322, 7.767], [-3.724, 4.138, 8.021], [-2.41, 0.871, 8.959], [-5.986, 0.755, 9.054], [-7.922, 2.525, 9.596], [-0.47, -0.208, 9.84], [-4.184, 1.163, 10.543], [-3.545, 3.703, 10.52], [-6.057, 3.687, 11.412], [-1.808, 1.237, 11.509], [-6.707, 1.022, 11.778], [-1.146, 3.853, 11.914], [-3.917, -0.305, 12.711], [-3.941, 2.434, 12.812], [-6.842, 3.787, 13.863], [-0.969, 1.065, 13.907], [-5.817, 1.056, 14.658], [-2.038, 3.788, 14.705], [-3.009, 1.066, 15.59], [-4.866, 3.782, 15.578], [-7.761, -0.283, 16.523], [-7.762, 2.425, 16.536], [-2.987, 3.784, 17.505], [-4.854, 1.072, 17.487], [-1.999, 1.064, 18.368], [-5.842, 3.792, 18.368], [-6.832, 1.072, 19.23], [-1.008, 3.785, 19.248], [-3.918, -0.293, 20.223], [-3.926, 2.427, 20.208], [-6.874, 3.794, 21.14], [-1.027, 1.032, 21.159]]}, "structure_relaxed_in_r2scan": {"lattice_angstrom": [[0.0, 5.44, 0.0], [-7.693, 0.0, 0.0], [-0.797, -3.36, 37.518]], "species": ["In", "In", "Nb", "Nb", "Nb", "Nb", "Nb", "Nb", "Si", "Si", "Si", "Si", "Si", "Nb", "Nb", "Si", "Si", "Si", "Si", "Si", "Si", "Si", "Si", "Si", "Si", "Si", "Si", "Si", "Si", "Si", "Si", "Si", "Si", "Si", "Si", "Si", "Si", "Si", "Si", "Si", "Si", "Si", "Si", "Si", "Si", "Si", "Si", "Si", "Si", "Si", "Si", "Si", "Si", "Si", "Si", "Si", "Nb", "Si", "Si", "Si", "Si", "Si", "Nb", "Nb", "Nb", "Nb", "Nb", "Nb", "In", "In", "Nb", "Nb", "Nb", "Nb", "Nb", "Nb", "In", "In", "Nb", "Nb", "Nb", "Nb", "Nb", "Nb"], "cartesian_positions_angstrom": [[-5.041, 4.48, -15.502], [-1.18, 1.684, -15.456], [-2.205, 4.416, -14.688], [-3.983, 1.788, -14.702], [-7.007, 3.122, -13.718], [-6.94, 0.38, -13.579], [-4.094, 4.346, -12.662], [-2.075, 1.865, -12.439], [-1.284, 4.513, -12.339], [-4.871, 1.657, -12.374], [-6.401, 4.227, -11.406], [-7.14, 1.873, -11.339], [-3.79, 0.367, -10.577], [-2.014, 4.112, -9.819], [-4.536, 2.798, -10.079], [-1.604, 1.348, -9.916], [-7.39, 5.334, -9.568], [-5.391, 0.733, -8.738], [-3.928, 4.439, -7.925], [-1.914, 2.508, -7.815], [-0.082, 3.958, -7.647], [-5.718, 2.818, -7.62], [-5.755, 1.347, -5.761], [-1.96, 1.342, -5.778], [-3.846, -0.035, -5.771], [-0.027, -0.014, -5.799], [-3.846, 4.08, -3.846], [0.0, 4.08, -3.846], [-1.923, 2.72, -3.846], [-5.77, 2.72, -3.846], [-1.923, 1.36, -1.923], [-5.77, 1.36, -1.923], [0.0, 0.0, -1.923], [-3.846, 0.0, -1.923], [0.0, 4.08, 0.0], [-3.846, 4.08, 0.0], [-5.77, 2.72, 0.0], [-1.923, 2.72, 0.0], [-5.77, 1.36, 1.923], [-1.923, 1.36, 1.923], [-3.846, 0.0, 1.923], [0.0, 0.0, 1.923], [-3.846, 4.08, 3.846], [0.0, 4.08, 3.846], [-1.923, 2.72, 3.846], [-5.77, 2.72, 3.846], [-1.991, 1.339, 5.737], [-5.747, 1.373, 5.762], [-0.008, 0.052, 5.742], [-3.88, -0.068, 5.859], [-2.032, 2.758, 7.595], [-5.74, 2.671, 7.728], [-7.669, 4.084, 7.62], [-3.889, 4.216, 8.059], [-2.291, 0.916, 9.054], [-5.853, 0.75, 9.115], [-7.867, 2.48, 9.616], [-0.323, -0.254, 9.776], [-4.129, 1.305, 10.624], [-3.501, 3.74, 10.573], [-5.996, 3.695, 11.454], [-1.745, 1.246, 11.554], [-6.66, 1.032, 11.757], [-1.076, 3.868, 11.892], [-3.848, -0.247, 12.755], [-3.884, 2.485, 12.921], [-6.813, 3.839, 13.865], [-0.894, 1.102, 13.928], [-5.778, 1.094, 14.683], [-1.955, 3.828, 14.73], [-2.957, 1.116, 15.593], [-4.804, 3.804, 15.614], [-7.692, -0.241, 16.526], [-7.703, 2.428, 16.58], [-2.961, 3.782, 17.512], [-4.799, 1.108, 17.499], [-1.963, 1.07, 18.365], [-5.808, 3.821, 18.374], [-6.822, 1.091, 19.206], [-0.978, 3.803, 19.241], [-3.891, -0.268, 20.215], [-3.887, 2.45, 20.166], [-6.819, 3.806, 21.127], [-0.993, 1.054, 21.145]]}}, {"contact_face": "(210)", "contact_strains_percent": [2.5, -2.8], "area_angstrom2": 62.8, "formula": "In9Nb37Si74", "electron_barrier_eV": 0.43, "hole_barrier_eV": 0.69, "interface_energy_J_per_m2": 0.05, "depth_of_the_deepest_atom_whose_bonding_differs_from_the_bulks_angstrom": 3.8, "k_mesh": [6, 2, 1], "largest_force_eV_per_angstrom": 0.099, "relaxation_settled": true, "thickest_mixed_layer_angstrom": 3.7, "contact_atoms": 46, "contact_atoms_over_3.6_angstrom_from_the_semiconductors": 21, "structure_from_the_learned_potential": {"lattice_angstrom": [[0.0, 5.44, 0.0], [-11.539, 0.0, 0.0], [-1.591, -1.309, 36.355]], "species": ["Nb", "Nb", "Nb", "Nb", "In", "Nb", "In", "Nb", "Si", "Nb", "Nb", "Nb", "Nb", "Si", "Nb", "Si", "Si", "Si", "Si", "Si", "Si", "Si", "Nb", "Si", "Si", "Si", "Si", "Si", "Si", "Si", "Si", "Si", "Si", "Si", "Si", "Si", "Si", "Si", "Si", "Si", "Si", "Si", "Si", "Si", "Si", "Si", "Si", "Si", "Si", "Si", "Si", "Si", "Si", "Si", "Si", "Si", "Si", "Si", "Si", "Si", "Si", "Si", "Si", "Si", "Si", "Si", "Si", "Si", "Si", "Si", "Si", "Si", "Si", "Si", "Si", "Si", "Si", "Si", "Si", "Si", "Si", "Si", "Si", "Nb", "Si", "Si", "Si", "Nb", "Nb", "In", "Nb", "Nb", "Si", "Nb", "Si", "Nb", "In", "Nb", "Nb", "Nb", "Nb", "Nb", "In", "Nb", "Nb", "Nb", "In", "Nb", "Nb", "Nb", "In", "Nb", "Nb", "Nb", "In", "Nb", "Nb", "Nb", "In", "Nb"], "cartesian_positions_angstrom": [[-0.815, 2.285, -15.003], [-9.516, 0.966, -14.972], [-6.664, 2.382, -14.866], [-9.514, 3.613, -14.87], [-3.737, 2.34, -14.87], [-2.582, 5.062, -14.447], [-7.221, 5.144, -13.799], [-0.128, 4.92, -13.287], [-10.77, 2.048, -12.943], [-1.945, 2.377, -12.426], [-4.812, 1.003, -12.498], [-4.701, 3.773, -12.42], [-8.096, 2.484, -12.474], [-2.391, 5.082, -11.918], [-9.494, 5.268, -11.666], [-6.903, 4.707, -11.268], [-11.525, 3.528, -11.011], [-6.263, 2.427, -10.822], [-3.944, 5.287, -10.033], [-1.741, 1.288, -10.051], [-9.715, 2.018, -10.172], [-11.323, 5.479, -9.636], [-3.943, 2.536, -9.751], [-7.951, 0.118, -9.39], [-5.866, 1.052, -8.964], [-1.877, 2.702, -7.85], [-9.637, 2.666, -7.811], [-3.794, 4.154, -7.75], [-11.492, 4.123, -7.715], [-5.744, 2.838, -7.485], [-7.765, 4.045, -7.623], [-1.892, 1.412, -5.835], [-9.638, 1.362, -5.816], [-5.76, 1.331, -5.708], [-0.008, -0.007, -5.765], [-7.722, 0.005, -5.744], [-3.798, 0.036, -5.792], [0.0, 4.08, -3.846], [-7.693, 4.08, -3.846], [-3.846, 4.08, -3.846], [-9.616, 2.72, -3.846], [-5.77, 2.72, -3.846], [-1.923, 2.72, -3.846], [-9.616, 1.36, -1.923], [-5.77, 1.36, -1.923], [-1.923, 1.36, -1.923], [-7.693, 0.0, -1.923], [-3.846, 0.0, -1.923], [0.0, 0.0, -1.923], [-7.693, 4.08, 0.0], [-3.846, 4.08, 0.0], [0.0, 4.08, 0.0], [-5.77, 2.72, 0.0], [-1.923, 2.72, 0.0], [-9.616, 2.72, 0.0], [-5.77, 1.36, 1.923], [-1.923, 1.36, 1.923], [-9.616, 1.36, 1.923], [-3.846, 0.0, 1.923], [0.0, 0.0, 1.923], [-7.693, 0.0, 1.923], [-3.846, 4.08, 3.846], [0.0, 4.08, 3.846], [-7.693, 4.08, 3.846], [-1.923, 2.72, 3.846], [-9.616, 2.72, 3.846], [-5.77, 2.72, 3.846], [-1.934, 1.338, 5.738], [-9.622, 1.31, 5.716], [-5.737, 1.39, 5.807], [-0.024, -0.028, 5.814], [-7.655, 0.006, 5.773], [-3.854, -0.026, 5.791], [-9.666, 2.77, 7.525], [-7.695, 4.042, 7.664], [-2.15, 2.521, 7.738], [-5.76, 2.706, 7.794], [-0.064, 4.078, 7.798], [-3.864, 4.174, 7.822], [-3.104, 0.843, 9.134], [-9.421, 1.43, 9.348], [-7.58, -0.059, 9.584], [-5.484, 1.321, 9.739], [-1.894, 4.15, 9.748], [-10.875, 4.996, 9.932], [-4.307, 3.84, 10.814], [-8.576, 3.574, 11.118], [-3.585, 1.196, 11.678], [-9.162, 0.925, 11.738], [-0.688, 1.115, 11.771], [-6.344, 5.148, 11.898], [-6.276, 2.468, 12.047], [-2.136, 3.608, 12.124], [-11.054, 3.83, 12.302], [-4.242, 3.759, 13.407], [-8.748, 3.736, 13.66], [-7.61, 1.017, 14.246], [-4.658, 1.031, 14.215], [-10.539, 0.988, 14.166], [-1.915, 5.101, 14.288], [-1.925, 2.327, 14.303], [-6.445, 3.742, 14.851], [-11.103, 3.714, 15.339], [-4.131, 3.723, 16.055], [-0.075, 0.993, 16.55], [-8.807, 5.107, 16.603], [-3.023, 1.0, 16.679], [-8.804, 2.357, 16.619], [-5.943, 1.016, 16.678], [-1.847, 3.723, 17.212], [-6.501, 3.732, 17.838], [-11.043, 3.725, 18.36], [-7.016, 1.011, 19.04], [-4.192, 5.104, 19.053], [-9.929, 1.016, 19.022], [-4.202, 2.346, 19.048], [-1.298, 0.974, 19.031], [-8.813, 3.735, 19.646], [-1.831, 3.692, 20.148], [-6.48, 3.737, 20.826]]}, "structure_relaxed_in_r2scan": {"lattice_angstrom": [[0.0, 5.44, 0.0], [-11.539, 0.0, 0.0], [-1.562, -1.406, 36.376]], "species": ["Nb", "Nb", "Nb", "Nb", "In", "Nb", "In", "Nb", "Si", "Nb", "Nb", "Nb", "Nb", "Si", "Nb", "Si", "Si", "Si", "Si", "Si", "Si", "Si", "Nb", "Si", "Si", "Si", "Si", "Si", "Si", "Si", "Si", "Si", "Si", "Si", "Si", "Si", "Si", "Si", "Si", "Si", "Si", "Si", "Si", "Si", "Si", "Si", "Si", "Si", "Si", "Si", "Si", "Si", "Si", "Si", "Si", "Si", "Si", "Si", "Si", "Si", "Si", "Si", "Si", "Si", "Si", "Si", "Si", "Si", "Si", "Si", "Si", "Si", "Si", "Si", "Si", "Si", "Si", "Si", "Si", "Si", "Si", "Si", "Si", "Nb", "Si", "Si", "Si", "Nb", "Nb", "In", "Nb", "Nb", "Si", "Nb", "Si", "Nb", "In", "Nb", "Nb", "Nb", "Nb", "Nb", "In", "Nb", "Nb", "Nb", "In", "Nb", "Nb", "Nb", "In", "Nb", "Nb", "Nb", "In", "Nb", "Nb", "Nb", "In", "Nb"], "cartesian_positions_angstrom": [[-0.858, 2.308, -15.025], [-9.482, 1.004, -15.05], [-6.69, 2.45, -14.919], [-9.482, 3.66, -14.892], [-3.744, 2.42, -14.879], [-2.552, 5.117, -14.473], [-7.21, 5.213, -13.816], [-0.125, 4.916, -13.311], [-10.77, 2.04, -13.03], [-1.907, 2.407, -12.401], [-4.79, 1.024, -12.534], [-4.703, 3.793, -12.392], [-8.126, 2.546, -12.521], [-2.399, 5.136, -11.956], [-9.482, 5.311, -11.734], [-6.892, 4.722, -11.282], [-11.398, 3.528, -11.01], [-6.295, 2.404, -10.866], [-3.941, 5.262, -10.097], [-1.824, 1.176, -10.051], [-9.726, 1.897, -10.058], [-11.348, 5.493, -9.609], [-3.961, 2.521, -9.771], [-7.928, 0.117, -9.381], [-5.88, 1.093, -8.959], [-1.896, 2.679, -7.827], [-9.631, 2.662, -7.771], [-3.778, 4.129, -7.718], [-11.507, 4.095, -7.722], [-5.734, 2.85, -7.454], [-7.75, 4.041, -7.621], [-1.89, 1.407, -5.827], [-9.64, 1.347, -5.798], [-5.763, 1.326, -5.7], [-0.01, -0.021, -5.774], [-7.718, 0.001, -5.744], [-3.799, 0.044, -5.787], [0.0, 4.08, -3.846], [-7.693, 4.08, -3.846], [-3.846, 4.08, -3.846], [-9.616, 2.72, -3.846], [-5.77, 2.72, -3.846], [-1.923, 2.72, -3.846], [-9.616, 1.36, -1.923], [-5.77, 1.36, -1.923], [-1.923, 1.36, -1.923], [-7.693, 0.0, -1.923], [-3.846, 0.0, -1.923], [0.0, 0.0, -1.923], [-7.693, 4.08, 0.0], [-3.846, 4.08, 0.0], [0.0, 4.08, 0.0], [-5.77, 2.72, 0.0], [-1.923, 2.72, 0.0], [-9.616, 2.72, 0.0], [-5.77, 1.36, 1.923], [-1.923, 1.36, 1.923], [-9.616, 1.36, 1.923], [-3.846, 0.0, 1.923], [0.0, 0.0, 1.923], [-7.693, 0.0, 1.923], [-3.846, 4.08, 3.846], [0.0, 4.08, 3.846], [-7.693, 4.08, 3.846], [-1.923, 2.72, 3.846], [-9.616, 2.72, 3.846], [-5.77, 2.72, 3.846], [-1.94, 1.359, 5.745], [-9.626, 1.31, 5.716], [-5.746, 1.393, 5.811], [-0.034, -0.012, 5.798], [-7.656, 0.002, 5.776], [-3.858, -0.018, 5.8], [-9.692, 2.782, 7.52], [-7.7, 4.025, 7.664], [-2.171, 2.539, 7.749], [-5.754, 2.695, 7.808], [-0.069, 4.124, 7.786], [-3.881, 4.198, 7.846], [-3.064, 0.859, 9.125], [-9.468, 1.412, 9.323], [-7.62, -0.062, 9.574], [-5.459, 1.249, 9.714], [-1.866, 4.162, 9.766], [-10.859, 4.982, 9.921], [-4.27, 3.918, 10.802], [-8.551, 3.564, 11.083], [-3.568, 1.292, 11.689], [-9.16, 0.95, 11.718], [-0.69, 1.076, 11.786], [-6.32, 5.188, 11.864], [-6.234, 2.501, 12.002], [-2.086, 3.559, 12.113], [-11.007, 3.815, 12.261], [-4.227, 3.706, 13.419], [-8.748, 3.77, 13.623], [-7.59, 1.042, 14.206], [-4.648, 1.02, 14.175], [-10.502, 0.978, 14.139], [-1.923, 5.088, 14.281], [-1.932, 2.317, 14.292], [-6.446, 3.754, 14.839], [-11.097, 3.702, 15.323], [-4.128, 3.735, 16.053], [-0.064, 0.971, 16.52], [-8.773, 5.108, 16.527], [-3.038, 1.01, 16.676], [-8.793, 2.354, 16.618], [-5.978, 1.044, 16.647], [-1.862, 3.73, 17.181], [-6.486, 3.753, 17.832], [-11.007, 3.692, 18.301], [-6.964, 1.01, 19.044], [-4.142, 5.09, 19.067], [-9.9, 0.984, 18.985], [-4.221, 2.32, 19.083], [-1.282, 0.88, 19.006], [-8.811, 3.694, 19.632], [-1.782, 3.609, 20.126], [-6.446, 3.742, 20.806]]}}, {"contact_face": "(100)", "contact_strains_percent": [2.5, -3.4], "area_angstrom2": 83.7, "formula": "In14Nb50Si103", "electron_barrier_eV": 0.51, "hole_barrier_eV": 0.61, "interface_energy_J_per_m2": 0.08, "k_mesh": [6, 2, 1], "largest_force_eV_per_angstrom": 0.069, "relaxation_settled": true, "thickest_mixed_layer_angstrom": 2.7, "contact_atoms": 64, "contact_atoms_over_3.6_angstrom_from_the_semiconductors": 36, "structure_from_the_learned_potential": {"lattice_angstrom": [[0.0, 5.44, 0.0], [-15.386, 0.0, 0.0], [2.022, 2.589, 38.36]], "species": ["Nb", "Nb", "Nb", "Si", "In", "In", "Nb", "Nb", "Nb", "Nb", "Nb", "Nb", "Nb", "Nb", "Nb", "Si", "Si", "Si", "Si", "Si", "Si", "Si", "Nb", "Si", "Si", "Si", "Si", "Si", "Si", "Si", "Si", "Si", "Si", "Si", "Si", "Si", "Si", "Si", "Si", "Si", "Si", "Si", "Si", "Si", "Si", "Si", "Si", "Si", "Si", "Si", "Si", "Si", "Si", "Si", "Si", "Si", "Si", "Si", "Si", "Si", "Si", "Si", "Si", "Si", "Si", "Si", "Si", "Si", "Si", "Si", "Si", "Si", "Si", "Si", "Si", "Si", "Si", "Si", "Si", "Si", "Si", "Si", "Si", "Si", "Si", "Si", "Si", "Si", "Si", "Si", "Si", "Si", "Si", "Si", "Si", "Si", "Si", "Si", "Si", "Si", "Si", "Si", "Si", "Si", "Si", "Si", "Si", "Si", "Si", "Si", "Si", "Nb", "Si", "Si", "Si", "Si", "Si", "Si", "Si", "Nb", "Nb", "Nb", "Nb", "Nb", "Nb", "In", "Nb", "In", "Nb", "Nb", "In", "Nb", "Nb", "Nb", "In", "In", "In", "Nb", "Nb", "Nb", "Nb", "Nb", "Nb", "Nb", "Nb", "Nb", "In", "In", "In", "Nb", "Nb", "Nb", "Nb", "Nb", "Nb", "Nb", "Nb", "Nb", "In", "In", "In", "Nb", "Nb", "Nb", "Nb", "Nb", "Nb"], "cartesian_positions_angstrom": [[-5.969, 2.229, -15.077], [-0.806, 2.214, -15.056], [-11.062, 2.194, -14.974], [-10.988, 5.016, -14.078], [-6.0, 4.974, -14.008], [-0.832, 4.956, -13.936], [-8.631, 3.56, -13.868], [-3.401, 3.551, -13.849], [-13.508, 3.491, -13.81], [-8.586, 0.843, -13.789], [-13.479, 0.729, -13.679], [-3.423, 0.869, -13.685], [-0.882, 2.199, -12.351], [-11.08, 1.882, -12.305], [-5.959, 2.269, -12.269], [-11.885, 4.45, -11.878], [-7.491, 4.611, -11.704], [-14.829, 4.538, -11.709], [-4.677, 4.692, -11.705], [-8.542, 2.291, -11.608], [-13.738, 2.209, -11.556], [-3.442, 2.404, -11.508], [-2.06, 4.853, -11.293], [-1.886, 1.602, -9.793], [-11.588, 0.054, -9.741], [-5.774, 1.495, -9.722], [-9.604, 1.39, -9.667], [-15.38, 5.4, -9.559], [-7.658, 0.052, -9.538], [-3.895, 0.053, -9.514], [-13.501, 1.37, -9.435], [-11.505, 4.126, -7.766], [-5.767, 2.735, -7.722], [-1.928, 2.705, -7.698], [-9.622, 2.732, -7.726], [-7.69, 4.067, -7.686], [-3.842, 4.07, -7.654], [-0.01, 4.057, -7.642], [-13.437, 2.789, -7.617], [-13.444, 1.359, -5.752], [-9.615, 1.373, -5.786], [-5.77, 1.368, -5.79], [-1.926, 1.347, -5.771], [-11.523, 0.002, -5.792], [-7.696, 0.003, -5.773], [-3.851, 0.002, -5.753], [0.002, 0.011, -5.756], [-11.539, 4.08, -3.846], [-7.693, 4.08, -3.846], [-3.846, 4.08, -3.846], [0.0, 4.08, -3.846], [-9.616, 2.72, -3.846], [-5.77, 2.72, -3.846], [-1.923, 2.72, -3.846], [-13.462, 2.72, -3.846], [-9.616, 1.36, -1.923], [-5.77, 1.36, -1.923], [-1.923, 1.36, -1.923], [-13.462, 1.36, -1.923], [-7.693, 0.0, -1.923], [-3.846, 0.0, -1.923], [0.0, 0.0, -1.923], [-11.539, 0.0, -1.923], [-7.693, 4.08, 0.0], [-3.846, 4.08, 0.0], [0.0, 4.08, 0.0], [-11.539, 4.08, 0.0], [-5.77, 2.72, 0.0], [-1.923, 2.72, 0.0], [-13.462, 2.72, 0.0], [-9.616, 2.72, 0.0], [-5.77, 1.36, 1.923], [-1.923, 1.36, 1.923], [-13.462, 1.36, 1.923], [-9.616, 1.36, 1.923], [-3.846, 0.0, 1.923], [0.0, 0.0, 1.923], [-11.539, 0.0, 1.923], [-7.693, 0.0, 1.923], [-3.846, 4.08, 3.846], [0.0, 4.08, 3.846], [-11.539, 4.08, 3.846], [-7.693, 4.08, 3.846], [-1.923, 2.72, 3.846], [-13.462, 2.72, 3.846], [-9.616, 2.72, 3.846], [-5.77, 2.72, 3.846], [-1.939, 1.361, 5.758], [-13.469, 1.341, 5.744], [-9.601, 1.356, 5.782], [-5.776, 1.366, 5.787], [-0.016, 0.015, 5.764], [-11.529, 0.0, 5.748], [-7.692, -0.012, 5.794], [-3.857, -0.01, 5.798], [-11.542, 3.996, 7.601], [-13.497, 2.729, 7.624], [-1.932, 2.73, 7.664], [-5.777, 2.736, 7.714], [-0.017, 4.091, 7.684], [-9.592, 2.688, 7.737], [-7.703, 4.086, 7.754], [-3.852, 4.073, 7.745], [-11.628, -0.02, 9.404], [-13.493, 1.39, 9.544], [-1.955, 1.315, 9.533], [-5.739, 1.328, 9.588], [-9.692, 1.274, 9.661], [-7.684, 5.405, 9.732], [-3.849, 5.323, 9.747], [-15.365, 5.194, 9.78], [-0.077, 1.939, 11.304], [-11.696, 4.564, 11.539], [-1.437, 4.404, 11.547], [-10.346, 2.348, 11.654], [-6.55, 4.532, 11.675], [-12.865, 2.285, 11.707], [-2.69, 2.123, 11.746], [-5.441, 2.194, 11.766], [-3.952, 4.57, 12.31], [-14.243, 4.593, 12.368], [-9.108, 4.716, 12.386], [-1.402, 0.521, 13.704], [-11.557, 0.608, 13.691], [-6.448, 0.536, 13.86], [-8.931, 1.978, 13.812], [-1.372, 3.289, 13.891], [-14.228, 1.861, 13.968], [-11.614, 3.351, 13.925], [-6.442, 3.32, 13.969], [-3.918, 1.867, 14.1], [-9.044, 4.707, 15.018], [-14.173, 4.613, 15.08], [-3.94, 4.616, 15.139], [-6.501, 4.725, 16.553], [-1.348, 4.737, 16.492], [-11.609, 4.779, 16.486], [-7.783, 1.992, 16.532], [-2.601, 2.01, 16.623], [-12.875, 2.045, 16.528], [-10.326, 2.035, 16.486], [-5.244, 2.0, 16.611], [-0.086, 2.005, 16.559], [-9.071, 4.73, 17.904], [-3.91, 4.717, 17.913], [-14.17, 4.722, 17.892], [-9.071, 2.016, 19.216], [-3.927, 2.003, 19.216], [-14.167, 2.009, 19.201], [-6.512, 0.623, 19.208], [-1.347, 0.612, 19.203], [-11.612, 0.608, 19.213], [-6.505, 3.397, 19.219], [-1.348, 3.398, 19.208], [-11.613, 3.42, 19.202], [-9.062, 4.74, 20.512], [-3.919, 4.728, 20.518], [-14.166, 4.733, 20.528], [-6.498, 4.736, 21.887], [-1.354, 4.709, 21.911], [-11.602, 4.693, 21.932], [-7.779, 2.034, 21.911], [-2.619, 1.999, 21.833], [-12.884, 1.984, 21.862], [-10.322, 1.994, 21.967], [-5.235, 2.009, 21.816], [-0.085, 2.001, 21.857]]}, "structure_relaxed_in_r2scan": {"lattice_angstrom": [[0.0, 5.44, 0.0], [-15.386, 0.0, 0.0], [2.052, 2.551, 38.294]], "species": ["Nb", "Nb", "Nb", "Si", "In", "In", "Nb", "Nb", "Nb", "Nb", "Nb", "Nb", "Nb", "Nb", "Nb", "Si", "Si", "Si", "Si", "Si", "Si", "Si", "Nb", "Si", "Si", "Si", "Si", "Si", "Si", "Si", "Si", "Si", "Si", "Si", "Si", "Si", "Si", "Si", "Si", "Si", "Si", "Si", "Si", "Si", "Si", "Si", "Si", "Si", "Si", "Si", "Si", "Si", "Si", "Si", "Si", "Si", "Si", "Si", "Si", "Si", "Si", "Si", "Si", "Si", "Si", "Si", "Si", "Si", "Si", "Si", "Si", "Si", "Si", "Si", "Si", "Si", "Si", "Si", "Si", "Si", "Si", "Si", "Si", "Si", "Si", "Si", "Si", "Si", "Si", "Si", "Si", "Si", "Si", "Si", "Si", "Si", "Si", "Si", "Si", "Si", "Si", "Si", "Si", "Si", "Si", "Si", "Si", "Si", "Si", "Si", "Si", "Nb", "Si", "Si", "Si", "Si", "Si", "Si", "Si", "Nb", "Nb", "Nb", "Nb", "Nb", "Nb", "In", "Nb", "In", "Nb", "Nb", "In", "Nb", "Nb", "Nb", "In", "In", "In", "Nb", "Nb", "Nb", "Nb", "Nb", "Nb", "Nb", "Nb", "Nb", "In", "In", "In", "Nb", "Nb", "Nb", "Nb", "Nb", "Nb", "Nb", "Nb", "Nb", "In", "In", "In", "Nb", "Nb", "Nb", "Nb", "Nb", "Nb"], "cartesian_positions_angstrom": [[-6.007, 2.255, -15.035], [-0.825, 2.293, -15.017], [-11.095, 2.181, -14.912], [-10.993, 4.981, -14.005], [-6.024, 5.008, -13.93], [-0.83, 5.036, -13.913], [-8.655, 3.559, -13.844], [-3.385, 3.609, -13.835], [-13.552, 3.484, -13.869], [-8.618, 0.85, -13.765], [-13.466, 0.717, -13.669], [-3.452, 0.924, -13.635], [-0.876, 2.275, -12.348], [-11.13, 1.904, -12.265], [-5.948, 2.349, -12.239], [-12.034, 4.467, -11.826], [-7.596, 4.545, -11.673], [-14.757, 4.535, -11.679], [-4.628, 4.705, -11.67], [-8.53, 2.252, -11.592], [-13.751, 2.228, -11.561], [-3.442, 2.512, -11.492], [-2.001, 4.866, -11.277], [-1.912, 1.607, -9.837], [-11.579, 0.058, -9.707], [-5.822, 1.477, -9.736], [-9.596, 1.383, -9.66], [-15.356, 5.397, -9.548], [-7.67, 0.02, -9.522], [-3.903, 0.101, -9.51], [-13.491, 1.386, -9.432], [-11.495, 4.114, -7.745], [-5.764, 2.72, -7.734], [-1.921, 2.691, -7.722], [-9.619, 2.71, -7.714], [-7.695, 4.049, -7.673], [-3.836, 4.072, -7.683], [-0.003, 4.047, -7.64], [-13.43, 2.79, -7.606], [-13.439, 1.352, -5.752], [-9.614, 1.364, -5.776], [-5.765, 1.363, -5.795], [-1.927, 1.348, -5.779], [-11.518, -0.001, -5.786], [-7.692, -0.001, -5.772], [-3.846, -0.008, -5.763], [0.002, 0.011, -5.759], [-11.539, 4.08, -3.846], [-7.693, 4.08, -3.846], [-3.846, 4.08, -3.846], [0.0, 4.08, -3.846], [-9.616, 2.72, -3.846], [-5.77, 2.72, -3.846], [-1.923, 2.72, -3.846], [-13.462, 2.72, -3.846], [-9.616, 1.36, -1.923], [-5.77, 1.36, -1.923], [-1.923, 1.36, -1.923], [-13.462, 1.36, -1.923], [-7.693, 0.0, -1.923], [-3.846, 0.0, -1.923], [0.0, 0.0, -1.923], [-11.539, 0.0, -1.923], [-7.693, 4.08, 0.0], [-3.846, 4.08, 0.0], [0.0, 4.08, 0.0], [-11.539, 4.08, 0.0], [-5.77, 2.72, 0.0], [-1.923, 2.72, 0.0], [-13.462, 2.72, 0.0], [-9.616, 2.72, 0.0], [-5.77, 1.36, 1.923], [-1.923, 1.36, 1.923], [-13.462, 1.36, 1.923], [-9.616, 1.36, 1.923], [-3.846, 0.0, 1.923], [0.0, 0.0, 1.923], [-11.539, 0.0, 1.923], [-7.693, 0.0, 1.923], [-3.846, 4.08, 3.846], [0.0, 4.08, 3.846], [-11.539, 4.08, 3.846], [-7.693, 4.08, 3.846], [-1.923, 2.72, 3.846], [-13.462, 2.72, 3.846], [-9.616, 2.72, 3.846], [-5.77, 2.72, 3.846], [-1.934, 1.366, 5.763], [-13.47, 1.34, 5.745], [-9.594, 1.36, 5.778], [-5.773, 1.371, 5.787], [-0.014, 0.013, 5.771], [-11.521, 0.008, 5.75], [-7.688, -0.006, 5.791], [-3.852, -0.006, 5.804], [-11.528, 3.994, 7.59], [-13.487, 2.734, 7.625], [-1.92, 2.728, 7.682], [-5.779, 2.746, 7.709], [-0.007, 4.104, 7.704], [-9.573, 2.696, 7.722], [-7.693, 4.108, 7.754], [-3.845, 4.083, 7.752], [-11.612, -0.04, 9.407], [-13.476, 1.379, 9.535], [-1.961, 1.289, 9.533], [-5.742, 1.354, 9.585], [-9.684, 1.28, 9.633], [-7.676, 5.408, 9.746], [-3.882, 5.339, 9.753], [-15.385, 5.185, 9.82], [-0.044, 1.943, 11.291], [-11.672, 4.508, 11.542], [-1.442, 4.318, 11.529], [-10.347, 2.308, 11.655], [-6.528, 4.543, 11.668], [-12.812, 2.258, 11.695], [-2.683, 2.119, 11.734], [-5.459, 2.238, 11.753], [-3.933, 4.565, 12.295], [-14.217, 4.574, 12.35], [-9.11, 4.705, 12.359], [-1.41, 0.484, 13.651], [-11.518, 0.606, 13.67], [-6.431, 0.516, 13.85], [-8.934, 1.991, 13.845], [-1.341, 3.253, 13.872], [-14.212, 1.809, 13.951], [-11.622, 3.339, 13.976], [-6.44, 3.311, 13.967], [-3.907, 1.859, 14.087], [-9.038, 4.718, 15.007], [-14.167, 4.558, 15.04], [-3.957, 4.6, 15.147], [-6.512, 4.734, 16.55], [-1.357, 4.74, 16.455], [-11.612, 4.807, 16.492], [-7.788, 2.003, 16.562], [-2.586, 1.995, 16.626], [-12.881, 2.077, 16.529], [-10.33, 2.056, 16.465], [-5.28, 2.016, 16.594], [-0.108, 2.035, 16.543], [-9.071, 4.7, 17.905], [-3.925, 4.694, 17.911], [-14.191, 4.696, 17.846], [-9.093, 2.011, 19.211], [-3.941, 1.981, 19.204], [-14.191, 1.997, 19.173], [-6.53, 0.615, 19.206], [-1.355, 0.598, 19.175], [-11.64, 0.588, 19.194], [-6.513, 3.383, 19.194], [-1.368, 3.388, 19.158], [-11.65, 3.411, 19.17], [-9.059, 4.756, 20.509], [-3.938, 4.706, 20.471], [-14.18, 4.735, 20.508], [-6.502, 4.708, 21.858], [-1.366, 4.697, 21.879], [-11.605, 4.632, 21.868], [-7.787, 2.014, 21.884], [-2.612, 2.015, 21.81], [-12.881, 1.923, 21.798], [-10.323, 1.947, 21.99], [-5.259, 1.983, 21.808], [-0.121, 1.959, 21.811]]}}], "notes_on_the_results": {"notes": ["in all of its cells the two crystals have mixed, so the interface isn't abrupt: the barrier there is that of the mixed layer found, and not of the contact's own crystal and face, and the interface energy includes the heat of that reaction, as far as this thin cell and short search let it go", "the search could add or remove atoms at the chemical potentials given, as if from a reservoir, and the interface energy includes what that gained; had the two crystals been their only source, with pure elements left over, the same cells would give 0.01 J/m², or less if those elements reacted in turn"]}, "run_times": ["structure search with the learned potential PET-MAD, 4 runs (84 to 180 atoms): 597 to 1,162 s each on 16 vCPUs (AMD EPYC, Intel Xeon).", "r²SCAN relaxation in our DFT code, 3 runs (84 to 167 atoms): 67 to 706 s each on 16 vCPUs (AMD EPYC, Intel Xeon).", "r²SCAN single point in our DFT code (84 atoms): 503 s on 16 vCPUs (Intel Xeon).", "r²SCAN single point in our DFT code, 2 runs (120 to 167 atoms): 220 to 265 s each on 16 vCPUs (AMD EPYC, Intel Xeon)."]}